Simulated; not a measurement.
{"fragment": "Mo(PF2)(PF3)2", "formula": "MoP3F8", "face": "Mo(110)", "about": "Part of a network of reactions for the thermal atomic layer deposition of Mo on itself. The slab was cut from the crystal at rev-vdW-DF2's lattice (a = 3.149 Å), and is 6.7 Å thick, with its lowest 50% of atoms held. In rev-vdW-DF2's tests of this slab with Cl, CO and an adatom, a finer k-mesh than the energies' moved an energy of adsorption by up to 0.03 eV (1.5%), a wider cell (where the site was the same) by 0.02 eV (0.8%), and more held layers by 0.02 eV (0.9%), where the percentages are of those energies' mean size. ", "method": "Plane-wave PAW DFT. rev-vdW-DF2 made the structures and vibrations, from starts that learned potentials proposed, and r²SCAN+rVV10, optB88-vdW and RPBE are single points on those structures. optB88-vdW is close kin to rev-vdW-DF2, so their agreement shows little, and RPBE has no dispersion, so it binds large fragments too weakly. A star marks what is adsorbed. Each fragment is alone in its cell on a clean face, where a film that grows is crowded and rough. Energies are electronic, with no zero-point energy unless they say so. The slab is Mo100, with its lowest 50 atoms held, in a cell of 1.75 nm² by 25 Å, with a dipole correction. Its k-mesh is 2×2 shifted for structures and 3×3 for energies, which are extrapolated from a Gaussian smearing of 0.2 eV. Each energy had a search for lower electronic states. rev-vdW-DF2's also tested for a magnet, and the other methods have spin only where it found one. Free molecules and solids were relaxed in rev-vdW-DF2 too, in cells and meshes of their own, and each method has one cutoff for them and the slab. Atoms count as bonded within 1.22 times the sum of their covalent radii plus 0.1 Å, and hollows of different stacking aren't told apart. Wavenumbers are with the slab held still, so by the reduced mass the stretch of a bond to one of its atoms is too low, by up to about half where that atom is much the lighter.", "search": "The learned potential PET-MAD relaxed 112 starts, which were made by docking it at random sites. It then tried 96 changes to the lowest. Another learned potential relaxed 144 more starts. DFT relaxed 4 of the proposed structures.", "known_errors": ["Against 9 binding energies of H, O and small molecules on Ru, Rh and Ir, derived from measurements, the mean absolute error was 0.33 eV (29% of the mean size) in rev-vdW-DF2, 0.49 (43%) in r²SCAN+rVV10, 0.33 (29%) in optB88-vdW and 0.29 (25%) in RPBE. In rev-vdW-DF2, all of them were too strong. RPBE's error is mostly that of NH₃ and two alkanes, which it binds too weakly or not at all. In rev-vdW-DF2, 7 differences between them of over 0.2 eV (0.61 on average) were 25% off, and 100% had the right sign. So rev-vdW-DF2 missed our pass mark (0.2 eV and 25%, with differences under 50% off and 85% right in sign). Trends between faces are barely tested. No measured case had a halogen, a precursor or a large ligand, or was on Mo or a compound.", "In all 26 whole reactions that were checked against tabulated enthalpies (of metal halides, carbonyls and RuO₄), all four methods put the way from the gaseous precursor to the film too far uphill, by a mean 1.6 to 1.9 eV a molecule (47% to 57% of the mean size). Their spread doesn't show this error, and how it's shared among the steps is unknown.", "A random 75 early fragments were searched again, about three times as hard and from another seed. In rev-vdW-DF2 that found a state over 0.1 eV lower (3% of a mean formation energy) in 6 of them, by at most 0.8 eV. The larger ones among them had had about 50 to 65 starts on PET-MAD, where later ones have 112."], "first_starts_that_became_something_else_on_PET-MAD": {"Mo(PF2)(PF)(PF3)* + 2 F*": 16, "Mo(PF2)2(PF3)* + F*": 11, "Mo(PF)(PF3)2* + F*": 7, "Mo(PF2)(PF)F(PF3)* + F*": 6, "others": 46}, "formation_energy_eV": {"reaction": "Mo(solid) + 8 HF(g) + 3 PH3(g) → Mo(PF2)(PF3)2* + 8.5 H2(g)", "rev-vdW-DF2": -7.02, "r²SCAN+rVV10": -7.81, "optB88-vdW": -7.44, "RPBE": -4.31, "range": "3.50 eV, 53% of their mean size (0.79 eV without RPBE)", "signs": "agree"}, "in_rev-vdW-DF2": {"bonded": "Mo to 4 Mo; P to 1 Mo; F to 1 Mo; P to 4 Mo", "bonds_to_the_slab_Å": {"Mo1–Mo(s)": [2.49, 2.68, 2.81, 3.09], "P7–Mo(s)": [3.1], "F8–Mo(s)": [2.43], "P11–Mo(s)": [2.4, 2.41, 2.9, 2.92]}, "own_bonds_Å": {"Mo1–P3": 2.36, "F2–P3": 1.59, "P3–F4": 1.59, "P3–F5": 1.59, "Mo1–P7": 2.33, "F6–P7": 1.59, "P7–F8": 1.66, "P7–F9": 1.59, "Mo1–P11": 2.88, "F10–P11": 1.64, "Mo1–F12": 2.34, "P11–F12": 1.76}, "bader_charge_e": -1.06, "bader_charges_e": {"Mo1": 0.45, "F2": -0.81, "P3": 2.15, "F4": -0.81, "F5": -0.79, "F6": -0.78, "P7": 2.04, "F8": -0.82, "F9": -0.81, "F10": -0.8, "P11": 0.68, "F12": -0.77}, "work_function_eV": {"clean": 4.84, "with_it": 5.3}, "d_band_centre_of_the_bonded_atoms_when_clean_eV": -0.2, "largest_move_of_a_slab_atom_Å": 0.12, "wavenumbers_cm-1": "25 35 41 49 64 70 76 87 95 112 133 141 143 166 178 191 203 237 250 265 291 325 333 346 355 375 471 476 488 592 683 760 773 781 797 803", "poses_and_their_eV_above_it_on_the_structures_mesh": [["Mo to 4 Mo; P to 1 Mo; F to 1 Mo; P to 4 Mo", 0.0], ["Mo to 4 Mo; F to 1 Mo (×2); P to 3 Mo", 0.19], ["Mo to 4 Mo; P to 1 Mo; F to 1 Mo; P to 3 Mo", 0.25], ["Mo to 4 Mo; F to 1 Mo (×2); P to 4 Mo", 0.29]], "structure_Å": "Mo1 0.00 0.00 2.02; F2 -2.35 2.25 3.32; P3 -1.81 0.76 3.33; F4 -3.23 0.03 3.27; F5 -1.62 0.67 4.90; F6 0.30 -2.33 4.46; P7 -0.31 -2.09 3.01; F8 0.26 -3.54 2.45; F9 -1.76 -2.66 3.33; F10 3.84 -0.75 2.97; P11 2.88 -0.02 1.87; F12 1.93 0.58 3.23; Mo(s) -0.77 -1.30 0.05; Mo(s) -1.64 1.27 0.12; Mo(s) 1.99 -1.30 0.04; Mo(s) 1.11 1.35 -0.01; Mo(s) 0.18 -3.87 0.04; Mo(s) 4.73 -1.31 0.05; Mo(s) 3.80 1.28 0.07"}, "run_times": ["a search for a fragment's poses with the learned potential PET-MAD (112 atoms): 1,358 s on 16 vCPUs (AMD EPYC).", "relaxations with a learned potential, and not DFT (112 atoms): 50 s on one shared H100.", "rev-vdW-DF2 relaxation of a slab, 5 runs (100 to 112 atoms): 112 to 806 s each on 16 vCPUs (AMD EPYC).", "rev-vdW-DF2 single point on a slab, with a search for lower electronic states, 2 runs (100 atoms): 64 to 610 s each on 16 vCPUs (AMD EPYC).", "r²SCAN+rVV10 single point on a slab, with a search for lower electronic states, 2 runs (100 to 112 atoms): 253 to 411 s each on 16 vCPUs (AMD EPYC).", "optB88-vdW single point on a slab, with a search for lower electronic states, 2 runs (100 to 112 atoms): 78 to 151 s each on 16 vCPUs (AMD EPYC).", "RPBE single point on a slab, with a search for lower electronic states, 2 runs (100 to 112 atoms): 63 to 157 s each on 16 vCPUs (AMD EPYC).", "a run of the DFT code that needed more memory (112 atoms): 886 s on 16 vCPUs (AMD EPYC).", "rev-vdW-DF2 single point on a slab, with a search for lower electronic states (112 atoms): 430 s on 32 vCPUs (AMD EPYC).", "rev-vdW-DF2 force constants of an adsorbate by finite differences in the DFT code, 2 runs (112 atoms): 1,512 to 1,635 s each on 16 vCPUs (AMD EPYC)."]}